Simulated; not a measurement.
{"formula": "LaCo2Ga2", "space_group": "Fmmm", "property": "electric field gradients and quadrupole couplings", "method": {"name": "r²SCAN", "program": "dft", "known_error": "In our tests on 74 crystals, none a known magnet or with a U, 83 quadrupole couplings lay typically 10% from the measured ones, but small ones can be far off, and in four salts with nearly degenerate d orbitals Fe's Mössbauer splittings were mostly 1.6 to 3 times too large."}, "notes": ["The gradients are for atoms at rest. Vzz is the tensor's principal value of largest size. A coupling is the size of eQVzz/h, for the isotope's tabulated quadrupole moment Q (Stone, IAEA, INDC(NDS)-0833, 2021).", "The remaining notes are on the crystal's structure and ground state.", "r²SCAN puts the magnetic metals Cr, Fe and Co too low in energy beside many of their compounds, so one that has been made can seem unstable, most of all where that element is among its competing phases.", "r²SCAN can give a metal moments that are too large, or that the real one lacks, and can choose the wrong order."], "caution": "Some of these results are doubtful; see the notes after them.", "values": {"sites": {"La": {"Vzz_1e21_V_per_m2": 6.12, "asymmetry": 0.79, "isotope": "139La", "quadrupole_coupling_size_MHz": 30.5, "highest_NQR_line_MHz": 6.1}, "Co": {"Vzz_1e21_V_per_m2": 3.45, "asymmetry": 0.5, "isotope": "59Co", "quadrupole_coupling_size_MHz": 35.1, "highest_NQR_line_MHz": 7.32}, "Ga": {"Vzz_1e21_V_per_m2": 3.18, "asymmetry": 0.0, "Vzz_axis": "along a", "isotope": "69Ga", "quadrupole_coupling_size_MHz": 13.1, "highest_NQR_line_MHz": 6.57}}}, "structure": {"cell": {"a": 5.622, "b": 6.452, "c": 9.643}, "sites": [["La", "4a", 0, 0, 0], ["Co", "8i", 0, 0, 0.3835], ["Ga", "8f", 0.25, 0.25, 0.25]], "relaxed_in": "r²SCAN", "starting_structure": "a calculated one from the Alexandria database"}, "ground_state": {"method": "r²SCAN", "program": "dft", "energy_above_hull_meV_per_atom": 195, "magnetic_order": "antiferromagnetic"}, "notes_on_the_results": {"notes": ["By Löwdin's projections, Ga's p orbital along the axis of Vzz holds 0.72 electrons, and the two across it 0.82 each on average. These counts move charge from anions to cations, so they compare only between sites with like neighbours, and to about 0.03 electron. In our tests an imbalance of under 0.2 electron followed the gradient poorly.", "At La and Co, a coarser mesh of k-points may change the gradient by up to a quarter, or by 0.04 × 10²¹ V/m² where it is small.", "The gradients are those of the magnetic state, whose order, uneven filling of the orbitals or slight distortion can give a site a gradient or an asymmetry that the structure's symmetry forbids. Where it makes a site's atoms differ, the largest is given. Vzz runs from +1.59 to +3.18 at Ga. An NQR line leaves out the hyperfine field of that order, which would split it.", "The remaining notes are on the crystal's structure and ground state.", "Another structure of this formula, one from Alexandria in space group I4/mmm, lies 50 meV per atom below the crystal.", "In its magnetic order, a distortion shifts atoms by up to 0.04 Å, which is averaged out in the structure that is given."]}, "run_times": {"this_property": ["r²SCAN single point with electric field gradients, 2 runs (20 atoms, spin-polarised): 80 s (576 k-points) and 83 s (288 k-points) on 16 vCPUs.", "r²SCAN single point (20 atoms, 288 k-points, spin-polarised): 2.8 min on 16 vCPUs (Intel Xeon).", "Together these used 89 vCPU-minutes."]}}